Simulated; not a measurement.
{"material": "amorphous SiO₂/largely crystalline HfO₂ with an oxide layer of 75% Eu and 25% U", "family": "dipole layers between amorphous silica and largely crystalline hafnia", "design": {"dopant": "Eu", "codopant": "U", "share": 25}, "added_cations_1e14_per_cm2": {"Eu": 5.44, "U": 1.81}, "method": "Learned potentials made this structure. NEP89 quenched the two films, and PET-MAD relaxed them, and then, with every mass set to 25 u, melted the middle of the stack at 5000 K, held it at 3200 K for 4.5 ps, cooled it to 1400 K in 9 ps and then to 100 K, and relaxed it. r²SCAN in VASP at 420 eV (PAW, Γ point, dipole correction) then relaxed it for up to 12 steps, towards 0.12 eV/Å. Atoms tagged 0 stayed where the potentials put them, and those tagged 2 moved as one body. A threshold shift is the vacuum step of a blank, which is the same stack with a layer of HfO₂, less this stack's. The learned potential is poor for open 4f shells, so it melted Y in place of Eu, and only the DFT relaxation tells the two apart. There Eu is trivalent, with its 4f electrons held in the core, so their levels are left out of the gap. Our DFT code has no PAW file of Eu, Gd or Yb with 4f in the core, so VASP calculated these cells. The undoped ones are our DFT code's.", "check_against_measurements": "This method missed its check: for six elements, differences between mean shifts were 0.32 V off, where 0.25 was allowed and predicting no change gives 0.44. That supports a large change's direction, and not its size. The other quantities are unchecked. No measured shift was compared for Eu. No measured shift was compared for U.", "limits": "There is no silicon channel, gate metal or fixed charge, and the layer was put at the interface by hand. The potentials have no explicit long-range electrostatics. PET-MAD's energies favour large dipoles more than r²SCAN's do, so it probably exaggerates differences between layers. The slab's free faces can set its gap. The melt's height is fixed by an assumed volume for each oxide, which the added thickness mostly repeats.", "note": "This is one small glass. Its step scatters from glass to glass by 0.6 to 1.2 V, depending on the layer, so only the mean of many is a prediction. A state's shares are of its weight inside VASP's PAW spheres, and another division would give other shares.", "zero_of_the_shifts": "The blank only adds HfO₂ to HfO₂, which should shift nothing, yet its vacuum step lies 0.26 ± 0.05 V from that of the stack with no layer, for an unknown cause. So the zero of these shifts is unsure by about that much, and those from the blank were mostly more negative than the measured ones.", "threshold_shift_of_all_cells_V": {"mean": -0.337, "standard_error": 0.071, "cells": 123, "mean_from_the_stack_with_no_layer": -0.099}, "r2SCAN": {"vacuum_step_hafnia_less_silica_eV": -0.647, "slab_gap_eV": 1.4, "highest_filled_state_shares": {"O": 0.92, "Si": 0.0, "Hf": 0.03, "Eu": 0.05, "U": 0.01}, "lowest_empty_state_shares": {"O": 0.01, "Si": 0.0, "Hf": 0.0, "Eu": 0.0, "U": 0.99}, "threshold_shift_V": -0.873, "largest_force_left_eV_per_angstrom": 0.09, "dopants": {"Eu": {"effective_coordination_number": 5.98, "oxygen_bond_angstrom": 2.332, "share_of_its_oxygens_on_Si": 0.4, "share_of_its_oxygens_on_Hf": 0.6}, "U": {"effective_coordination_number": 4.97, "oxygen_bond_angstrom": 2.043, "share_of_its_oxygens_on_Si": 0.27, "share_of_its_oxygens_on_Hf": 0.55}}, "Si_O_Si_bridges": 41, "oxygens_on_one_Si": 14, "O_O_bonds": 0}, "structure_from_the_learned_potentials": {"cell_angstrom": [10.5, 10.5, 30.0], "elements": "O Si O Si O O O Si O O Si Si O O Si Si O Si O Si O O O O O O Si O O Si Si O Si O O O O O O O O O Si O Si Si Si Si O O O O O O O O Si Si O O O O Si Si O O Si O O O O Si O O Hf O Hf O O O O O O O Hf Hf O Hf O O O O O O O O O O O Hf O Hf O O O Hf Hf O Hf O Hf O O O O Hf O O O O O Hf Hf Hf O Hf O Hf O O O O O Hf Hf O Hf Hf Hf O Hf O Hf O O O O Eu O Eu O Eu Eu O O Eu O O Eu O O O U O O O U", "tags": "10011010111001110001011000111001110010000001100101111000100010110011111012112111111111122212211122222221211122212221212122211111222121122221112211111111111111111111111", "positions_angstrom": [[6.02, 1.808, 12.606], [8.084, 5.656, 6.847], [2.458, 1.23, 8.044], [1.51, 2.14, 11.387], [4.269, 6.182, 10.212], [4.621, 7.228, 5.752], [2.332, 2.984, 10.168], [8.967, 0.831, 7.432], [5.847, 5.789, 14.795], [5.938, 8.1, 10.682], [5.718, 1.204, 14.177], [7.81, 8.662, 7.049], [7.625, 8.585, 8.682], [6.317, 5.53, 11.764], [0.662, 7.139, 13.768], [6.625, 9.252, 9.826], [8.011, 5.58, 8.476], [2.859, 3.557, 6.014], [8.404, 7.239, 6.52], [9.037, 8.261, 11.847], [5.014, 1.647, 7.49], [6.232, 7.032, 18.565], [0.314, 3.197, 11.698], [6.356, 9.006, 6.417], [0.539, 3.223, 8.212], [4.599, 8.04, 8.216], [6.912, 1.457, 11.272], [9.067, 4.649, 10.6], [8.466, 7.176, 10.769], [5.016, 5.669, 6.166], [3.93, 6.607, 8.642], [7.158, 10.386, 10.925], [1.259, 7.352, 9.535], [6.207, 2.546, 14.991], [9.648, 1.973, 6.483], [4.716, 5.544, 7.744], [1.037, 0.746, 10.757], [10.43, 6.488, 9.2], [6.643, 5.344, 6.082], [5.637, 10.237, 9.005], [2.336, 6.854, 8.4], [2.965, 3.714, 7.626], [6.07, 1.26, 8.637], [8.323, 2.238, 11.431], [5.379, 6.743, 11.351], [10.417, 3.417, 6.693], [4.815, 8.59, 6.686], [7.717, 9.187, 14.521], [9.85, 0.458, 8.726], [9.579, 9.551, 11.01], [0.304, 5.365, 17.154], [2.498, 2.307, 12.625], [1.814, 6.857, 10.943], [3.967, 4.629, 5.419], [7.546, 1.38, 7.99], [0.984, 8.976, 9.291], [4.47, 6.246, 14.052], [3.644, 0.997, 6.901], [3.87, 9.921, 6.471], [9.304, 4.615, 6.462], [0.378, 2.008, 14.481], [1.226, 3.705, 5.711], [8.97, 6.008, 9.747], [9.227, 3.56, 11.762], [8.76, 9.914, 6.644], [3.258, 1.998, 5.655], [0.099, 10.172, 9.933], [10.317, 7.497, 19.071], [6.077, 2.106, 10.018], [8.812, 4.106, 13.223], [6.888, 8.087, 15.376], [2.073, 2.758, 8.578], [2.052, 3.49, 15.912], [3.28, 9.055, 22.759], [10.34, 7.25, 16.948], [8.384, 7.781, 20.83], [1.528, 7.941, 23.044], [1.613, 8.246, 16.931], [0.185, 2.103, 18.497], [1.669, 8.387, 14.161], [3.448, 4.884, 18.749], [6.036, 4.416, 17.523], [6.653, 9.86, 19.278], [5.159, 7.744, 20.901], [4.962, 8.676, 19.063], [3.118, 6.124, 20.352], [5.026, 2.19, 20.876], [10.278, 0.028, 24.147], [8.527, 4.125, 24.573], [5.026, 4.125, 24.581], [8.404, 7.509, 17.409], [8.53, 1.32, 24.522], [1.53, 9.379, 24.571], [1.287, 5.135, 20.081], [3.708, 10.058, 19.692], [8.444, 5.262, 20.142], [10.277, 9.055, 22.758], [8.527, 9.377, 24.573], [5.027, 6.568, 24.524], [3.279, 5.275, 24.149], [10.275, 1.278, 22.562], [3.28, 0.024, 24.15], [1.525, 6.569, 24.516], [1.3, 0.136, 20.407], [1.524, 1.321, 24.52], [10.331, 1.523, 20.331], [8.569, 8.93, 19.071], [8.832, 0.074, 20.249], [6.778, 0.026, 24.149], [3.28, 3.805, 22.758], [8.526, 2.69, 23.047], [3.727, 7.121, 15.194], [6.774, 3.806, 22.76], [3.28, 1.278, 22.567], [5.028, 9.376, 24.576], [10.184, 6.179, 20.524], [6.772, 6.529, 22.567], [4.295, 9.232, 17.029], [6.775, 9.057, 22.757], [1.532, 2.586, 20.97], [10.278, 6.528, 22.563], [8.526, 7.941, 23.047], [6.776, 5.274, 24.151], [2.288, 1.986, 14.699], [5.163, 5.038, 20.584], [6.842, 6.5, 16.575], [7.762, 1.169, 16.908], [3.063, 1.261, 20.459], [1.531, 4.127, 24.573], [3.279, 6.528, 22.566], [5.031, 1.319, 24.526], [10.061, 9.694, 17.985], [8.529, 6.566, 24.517], [6.761, 6.286, 20.462], [4.928, 3.588, 19.161], [10.279, 3.803, 22.758], [5.028, 7.938, 23.048], [1.53, 2.69, 23.046], [10.279, 5.275, 24.146], [6.679, 10.442, 14.313], [7.041, 1.164, 20.416], [3.382, 2.32, 18.789], [5.027, 2.688, 23.05], [6.776, 1.28, 22.566], [10.144, 6.802, 14.986], [4.174, 0.821, 14.478], [1.919, 0.3, 15.882], [1.603, 8.925, 19.182], [3.982, 4.833, 13.407], [2.485, 5.047, 11.819], [8.011, 4.954, 15.983], [10.407, 4.357, 15.092], [6.579, 4.231, 13.471], [6.644, 2.383, 18.894], [1.562, 7.57, 20.979], [10.048, 0.745, 16.33], [1.291, 5.659, 13.511], [3.294, 7.494, 18.973], [1.627, 3.791, 18.14], [4.558, 7.214, 12.707], [10.332, 7.618, 12.503], [8.518, 2.457, 20.95], [3.01, 9.046, 15.593], [7.96, 8.601, 12.985], [9.382, 2.906, 16.342], [9.094, 9.676, 15.174], [7.483, 3.036, 16.906]]}, "structure_after_r2SCAN": {"cell_angstrom": [10.5, 10.5, 30.0], "elements": "O Si O Si O O O Si O O Si Si O O Si Si O Si O Si O O O O O O Si O O Si Si O Si O O O O O O O O O Si O Si Si Si Si O O O O O O O O Si Si O O O O Si Si O O Si O O O O Si O O Hf O Hf O O O O O O O Hf Hf O Hf O O O O O O O O O O O Hf O Hf O O O Hf Hf O Hf O Hf O O O O Hf O O O O O Hf Hf Hf O Hf O Hf O O O O O Hf Hf O Hf Hf Hf O Hf O Hf O O O O Eu O Eu O Eu Eu O O Eu O O Eu O O O U O O O U", "tags": "10011010111001110001011000111001110010000001100101111000100010110011111012112111111111122212211122222221211122212221212122211111222121122221112211111111111111111111111", "positions_angstrom": [[6.101, 1.757, 12.613], [8.084, 5.656, 6.847], [2.458, 1.23, 8.044], [1.565, 2.065, 11.376], [4.3, 6.159, 10.194], [4.621, 7.228, 5.752], [2.355, 2.947, 10.156], [8.967, 0.831, 7.432], [5.832, 5.71, 14.79], [5.924, 8.098, 10.69], [5.803, 1.099, 14.15], [7.81, 8.662, 7.049], [7.625, 8.585, 8.682], [6.376, 5.502, 11.713], [0.745, 7.093, 13.636], [6.618, 9.241, 9.822], [8.011, 5.58, 8.476], [2.859, 3.557, 6.014], [8.404, 7.239, 6.52], [9.041, 8.201, 11.808], [5.014, 1.647, 7.49], [6.34, 6.883, 18.46], [0.383, 3.131, 11.684], [6.356, 9.006, 6.417], [0.539, 3.223, 8.212], [4.599, 8.04, 8.216], [6.95, 1.432, 11.25], [9.149, 4.596, 10.54], [8.444, 7.132, 10.734], [5.016, 5.669, 6.166], [3.93, 6.607, 8.642], [7.179, 10.364, 10.909], [1.26, 7.36, 9.531], [6.256, 2.422, 15.018], [9.648, 1.973, 6.483], [4.716, 5.544, 7.744], [1.05, 0.698, 10.742], [10.43, 6.488, 9.2], [6.643, 5.344, 6.082], [5.637, 10.237, 9.005], [2.336, 6.854, 8.4], [2.965, 3.714, 7.626], [6.07, 1.26, 8.637], [8.367, 2.209, 11.38], [5.418, 6.71, 11.336], [10.417, 3.417, 6.693], [4.815, 8.59, 6.686], [7.74, 9.044, 14.488], [9.85, 0.458, 8.726], [9.564, 9.516, 10.995], [0.384, 5.307, 17.029], [2.604, 2.175, 12.568], [1.868, 6.896, 10.922], [3.967, 4.629, 5.419], [7.546, 1.38, 7.99], [0.984, 8.976, 9.291], [4.459, 6.094, 14.02], [3.644, 0.997, 6.901], [3.87, 9.921, 6.471], [9.304, 4.615, 6.462], [0.488, 1.811, 14.362], [1.226, 3.705, 5.711], [8.984, 5.977, 9.733], [9.303, 3.508, 11.7], [8.76, 9.914, 6.644], [3.258, 1.998, 5.655], [0.085, 10.153, 9.927], [10.384, 7.311, 18.938], [6.081, 2.097, 10.026], [8.921, 4.057, 13.16], [6.861, 7.98, 15.337], [2.073, 2.758, 8.578], [2.138, 3.364, 15.765], [3.384, 8.853, 22.605], [10.409, 7.205, 16.815], [8.482, 7.589, 20.698], [1.632, 7.739, 22.89], [1.743, 8.137, 16.735], [0.302, 1.804, 18.37], [1.769, 8.347, 13.987], [3.55, 4.694, 18.669], [6.15, 4.3, 17.462], [6.748, 9.672, 19.183], [5.265, 7.564, 20.767], [5.054, 8.497, 18.955], [3.207, 5.942, 20.238], [5.139, 2.018, 20.731], [10.383, -0.174, 23.993], [8.631, 3.924, 24.419], [5.13, 3.923, 24.427], [8.472, 7.329, 17.261], [8.634, 1.118, 24.368], [1.634, 9.178, 24.417], [1.367, 4.976, 19.957], [3.832, 9.893, 19.572], [8.529, 5.093, 19.963], [10.382, 8.854, 22.604], [8.631, 9.176, 24.419], [5.132, 6.366, 24.37], [3.384, 5.073, 23.995], [10.379, 1.076, 22.408], [3.384, -0.177, 23.996], [1.629, 6.368, 24.362], [1.425, -0.027, 20.342], [1.628, 1.119, 24.366], [10.443, 1.325, 20.226], [8.64, 8.716, 18.948], [8.952, -0.106, 20.031], [6.882, -0.176, 23.995], [3.385, 3.604, 22.604], [8.631, 2.488, 22.893], [3.645, 6.913, 15.15], [6.878, 3.605, 22.606], [3.384, 1.077, 22.413], [5.133, 9.174, 24.422], [10.264, 6.003, 20.383], [6.877, 6.327, 22.413], [4.382, 9.046, 16.912], [6.88, 8.855, 22.603], [1.64, 2.42, 20.807], [10.382, 6.326, 22.409], [8.631, 7.739, 22.893], [6.881, 5.073, 23.997], [2.384, 1.837, 14.605], [5.281, 4.854, 20.463], [6.901, 6.347, 16.496], [7.865, 1.029, 16.743], [3.176, 1.092, 20.324], [1.635, 3.926, 24.419], [3.384, 6.327, 22.412], [5.136, 1.117, 24.372], [10.141, 9.393, 17.794], [8.634, 6.365, 24.363], [6.853, 6.1, 20.34], [5.025, 3.409, 19.059], [10.383, 3.602, 22.604], [5.132, 7.737, 22.894], [1.634, 2.488, 22.892], [10.383, 5.074, 23.992], [6.781, 10.356, 14.269], [7.152, 0.964, 20.284], [3.51, 2.134, 18.65], [5.131, 2.486, 22.896], [6.881, 1.079, 22.412], [10.251, 6.738, 14.868], [4.259, 0.681, 14.404], [2.06, 0.151, 15.802], [1.707, 8.765, 19.063], [4.061, 4.677, 13.34], [2.598, 4.991, 11.672], [8.022, 4.79, 15.769], [10.54, 4.291, 14.978], [6.68, 4.17, 13.469], [6.768, 2.209, 18.763], [1.659, 7.364, 20.843], [10.15, 0.594, 16.235], [1.412, 5.632, 13.389], [3.421, 7.3, 18.858], [1.679, 3.628, 18.037], [4.553, 7.101, 12.696], [10.351, 7.544, 12.408], [8.622, 2.246, 20.803], [3.124, 8.91, 15.448], [7.951, 8.471, 12.947], [9.519, 2.829, 16.366], [9.153, 9.448, 15.115], [7.59, 2.902, 16.835]]}, "run_times": ["melt and quench of 2 cells with the learned potential PET-MAD, 64 runs (167 atoms): 3,577 to 6,317 s each on 4 vCPUs (AMD EPYC, Intel Xeon).", "r²SCAN relaxation in VASP, 128 runs (167 atoms): 1,064 to 16,756 s each on 16 vCPUs (AMD EPYC, Intel Xeon).", "HSE06 single point in VASP, 4 runs (167 atoms): 1,799 to 2,546 s each on 16 vCPUs (AMD EPYC)."]}